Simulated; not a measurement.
{"formula": "Fr2RbCrF6", "space_group": "Fm-3m", "property": "effective masses", "method": {"name": "r²SCAN+U without spin–orbit coupling or phonons, as the bare bands' conductivity masses, averaged over each edge's carriers at 300 K", "program": "The DFT code and BoltzTraP2 26.3.1"}, "notes": ["The distance to the next band is the least at one k-point, among the states within 0.1 eV of the edge.", "A density-of-states mass is that of one band with both spins which would hold as many carriers.", "The moments are held in their order, which a real crystal may have lost at 300 K. Another order, even of nearly the same energy, can halve or double a heavy mass.", "Values are capped at 50 mₑ. A heavier mass is only rough, and the interpolation's noise can make it far too light.", "These masses can depend strongly on the U, and with the same U two codes differed by a quarter in one of our tests. Real carriers in such a crystal may hop as small polarons, which are left out.", "The remaining notes are on the crystal's structure and ground state.", "Nearly all the compounds of Fr from which the hull is built are copies of like elements' compounds, so a missing competing phase is likelier than usual.", "In our tests on five chlorides and bromides, the gap in r²SCAN with a U was up to 1.5 eV too narrow. We have tested no fluoride, whose gap may be several eV too narrow.", "r²SCAN+U can choose the wrong magnetic order, or give one to a crystal that really has none."], "caution": "Some of these results are doubtful; see the notes after them.", "values": {"electron_mass_mₑ": 4.7, "electron_density_of_states_mass_mₑ": 5.5, "effective_density_of_conduction_states_at_300_K_per_cm3": 3.2e+20, "conduction_bottom_at": "X", "distance_to_the_next_conduction_band_of_its_spin_eV": 0.0, "distance_to_the_conduction_bottom_of_the_other_spin_eV": 0.81, "hole_mass_mₑ": "over 50", "hole_density_of_states_mass_mₑ": 38, "effective_density_of_valence_states_at_300_K_per_cm3": 5.9e+21, "valence_top_at": "Γ", "distance_to_the_next_valence_band_of_its_spin_eV": 0.0, "distance_to_the_valence_top_of_the_other_spin_eV": 2.3}, "structure": {"cell": {"a": 9.26}, "sites": [["Fr", "8c", 0.25, 0.25, 0.25], ["Rb", "4a", 0, 0, 0], ["Cr", "4b", 0.5, 0.5, 0.5], ["F", "24e", 0.2922, 0, 0]], "relaxed_in": "r²SCAN+U (U = 1 eV on Cr)", "starting_structure": "a guess, made by putting other elements into another crystal's structure, with its cell estimated from like compounds, by learned potentials and a fit to DFT's volumes"}, "ground_state": {"method": "r²SCAN+U", "program": "dft", "energy_above_hull_meV_per_atom": 0, "magnetic_order": "ferromagnetic", "kind_of_order_is_decided_in_this_method": false}, "notes_on_the_results": {"notes": ["Holes, whose edge lies at Γ: 76 mₑ in all directions. Their density-of-states mass, that of one band with both spins which would hold as many carriers as all their valleys do, is 38.0 mₑ. Three bands of one spin meet at the edge, to within 5 meV. The other spin's edge lies about 2.30 eV lower.", "The remaining notes are on the crystal's structure and ground state.", "The magnetic order is undecided, since the lowest states are too close to rank with confidence."], "on_the_method": {"known_error": "We have no test on magnets or on bands as narrow as its electrons' and holes', whose masses depend strongly on the functional and the U, and whose real carriers often hop as small polarons."}}, "run_times": {"this_property": ["r²SCAN+U single point with band energies, 2 runs (10 atoms, 6×6×6 k-mesh, spin-polarised): 17 s (bands at 20 k-points) and 26 s (bands at 3 k-points) on 4 vCPUs.", "r²SCAN+U single point with band energies, 3 runs (10 atoms, 6×6×6 k-mesh, spin-polarised): from 11 s (bands at 112 k-points) to 40 s (bands at 320 k-points) on 16 vCPUs, summing to 91 s.", "BoltzTraP2, band interpolation and Boltzmann transport (10 atoms, 5 bands, 99 irreducible k-points): 5 s on 4 vCPUs (AMD EPYC).", "Together these used 27 vCPU-minutes."]}}